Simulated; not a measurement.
{"formula": "La2AuSb", "space_group": "Cmcm", "property": "orbital make-up of the electronic states", "method": {"name": "r²SCAN+rVV10, with Löwdin's projections of the states", "program": "our DFT code", "known_error": "In our tests on 61 crystals, our DFT code and VASP agreed within 0.05 eV on a centre and 1 point on a share nine times in ten, but another choice of orbitals often changes a share by 10 to 60% of itself, and typically moves a centre by 0.1 eV, or by 0.3 for an early metal's d and 0.7 for a metal's p."}, "notes": ["Our DFT code projects the states on free atoms' orbitals, made orthogonal by Löwdin's method, and our own script averages over energy, so counts and shares are approximate.", "A shell's centre is the mean energy of the middle 80% of its filled states, over all its element's atoms, and its marks are the means around their 10% and 90% points. Its count includes its share of the bonds, so a formally empty shell has one too.", "Energies are from the Fermi level, and states are counted down to −12 eV, or −17 for La 5d, Sb 5s and Sb 5p. A shell may have gaps between its marks, so its centre is a mean and needn't be a level. Weight in a distant band can pull a mark far out, and the centre too.", "Densities of states are of both spins, and are converged to about 5%, except beside narrow peaks and in dips. Those at the Fermi level are averaged over about 0.1 eV, so beside a steep edge they take in its tail.", "The rest of the states lies in shells that aren't named, such as most elements' outer s, or in no orbital, as between the atoms. Most metals' empty p shells aren't projected on, so their neighbours' counts and shares take in part of that weight.", "The d shell of La is wide enough to take in part of the neighbours' states, so its weight in the filled states and at the Fermi level can be too high.", "The f shell of La is empty in the free atom, so its count is mixed in from other states, and its weight in the filled states and at the Fermi level depends much on the projection.", "These states are calculated without spin–orbit coupling, which would split Au 5d and Sb 5p."], "structure": {"cell": {"a": 4.29, "b": 24.54, "c": 4.739}, "sites": [["La", "4c", 0, 0.059, 0.25], ["La", "4c", 0, 0.3187, 0.25], ["Au", "4c", 0, 0.4594, 0.25], ["Sb", "4c", 0, 0.1871, 0.25]], "relaxed_in": "r²SCAN+rVV10", "starting_structure": "a calculated one from the Alexandria database"}, "values": {"filled_shells": {"La 5d": {"electrons_per_atom": 2.1, "centre_eV": null, "lower_mark_eV": null, "upper_mark_eV": -0.2}, "La 4f": {"electrons_per_atom": 0.2, "centre_eV": -1.83, "lower_mark_eV": -5.2, "upper_mark_eV": -0.2}, "Au 5d": {"electrons_per_atom": 9.6, "centre_eV": -4.82, "lower_mark_eV": -5.5, "upper_mark_eV": -4.0}, "Sb 5s": {"electrons_per_atom": 1.5, "centre_eV": -8.9, "lower_mark_eV": -9.2, "upper_mark_eV": -8.3}, "Sb 5p": {"electrons_per_atom": 3.6, "centre_eV": -2.11, "lower_mark_eV": -3.1, "upper_mark_eV": -1.3}}, "states_at_the_fermi_level_per_eV_per_atom": 0.64, "mean_states_per_eV_per_atom_in_ranges_from_the_fermi_level": {"−1.5 to 0 eV": 0.47, "−0.3 to 0 eV": 0.79, "0 to 0.3 eV": 0.63, "0 to 1.5 eV": 0.9}, "shares_at_the_fermi_level_percent": {"La 5d": 67, "La 4f": 6, "Sb 5p": 4, "Au 5d": 2, "the rest": 21}, "states_at_the_fermi_level_per_eV_per_atom_of_its_element": {"La 5d": 0.85, "La 4f": 0.078, "Au 5d": 0.047, "Sb 5s": 0.007, "Sb 5p": 0.1}}, "ground_state": {"method": "r²SCAN+rVV10", "program": "our DFT code", "energy_above_hull_meV_per_atom": 97, "magnetic_order": "none"}, "notes_on_the_results": {"notes": ["Part of La 5d lies far down, among the s bands, which pull its lower mark down to −6.3 eV, and can pull its centre too, which comes out at −2.16 eV, so neither is given as a value.", "Within 1.5 eV of the Fermi level the density of states, per eV and atom and averaged over about 0.1 eV, is highest (1.34) at the upper end of that range. Within 1.5 eV of the Fermi level it is lowest (0.26) at −1.15 eV."]}, "run_times": {"this_property": ["Our DFT code, r²SCAN+rVV10 single point with density of states (8 atoms, 648 k-points, 3,584-point k-mesh for the density of states): 81 s on 16 vCPUs (AMD EPYC)."]}}